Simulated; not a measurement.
{"formula": "CeMnNi4", "space_group": "F-43m", "property": "plasma frequency and Fermi velocity", "method": {"name": "r²SCAN", "program": "The DFT code and BoltzTraP2 26.3.1", "known_error": "In our tests on 28 metals, its plasma frequencies missed the measured ones by 13% in the median and were mostly too high, most of all in the magnets Fe and FeSn, at 1.7 and 2.6 times the measured."}, "notes": ["BoltzTraP2 interpolated the bands from 220 irreducible k-points. The sums over the Fermi surface are at 300 K, without spin–orbit coupling. The plasma frequency is Drude's, unscreened. All electrons are taken to have one mean free path λ, which isn't calculated. Correlations that make electrons heavier are left out.", "These are the figures of the magnetic order that is given, and can change much with that order.", "Where Ce's 4f states lie at the Fermi level, their correlation can make the real velocity and plasma frequency far lower.", "The remaining notes are on the crystal's structure and ground state.", "r²SCAN leaves the 4f electron of trivalent Ce at the Fermi level, which can make an insulator a metal. A partly filled 4f shell has several states in r²SCAN, and a calculation can end in one that is up to 0.1 eV per atom above the lowest.", "r²SCAN can give a metal moments that are too large, or that the real one lacks, and can choose the wrong order."], "structure": {"cell": {"a": 6.913}, "sites": [["Ce", "4a", 0, 0, 0], ["Mn", "4c", 0.25, 0.25, 0.25], ["Ni", "16e", 0.6236, 0.6236, 0.6236]], "relaxed_in": "r²SCAN", "starting_structure": "a calculated one from the Materials Project"}, "values": {"plasma_frequency_eV": 1.92, "rms_fermi_velocity_1e5_m_per_s": 2.21, "resistivity_times_mean_free_path_1e-16_ohm_m2": 32.7, "spin_polarisation_of_current_percent": 17}, "ground_state": {"method": "r²SCAN", "program": "dft", "energy_above_hull_meV_per_atom": 6, "magnetic_order": "ferromagnetic"}, "notes_on_the_results": {"notes": ["The mean plasma frequency is 1.47 eV for the majority spin and 1.24 eV for the minority spin, which add in squares. In these sums the two spins have 0.11 and 0.28 states per eV and atom, with root-mean-square velocities of 3.15 and 1.69 × 10⁵ m/s. With one relaxation time, the current's spin polarisation is 17%, in favour of the majority spin."]}, "run_times": {"this_property": ["r²SCAN single point with band energies, 2 runs (6 atoms, 10×10×10 k-mesh, spin-polarised): 56 s (bands at 45 k-points) and 68 s (bands at 104 k-points) on 4 vCPUs (AMD EPYC).", "r²SCAN single point with band energies, 3 runs (6 atoms, 10×10×10 k-mesh, spin-polarised): from 31 s (bands at 220 k-points) to 37 s (bands at 320 k-points) on 16 vCPUs (AMD EPYC), summing to 1.7 min.", "BoltzTraP2, band interpolation and Boltzmann transport, 3 runs (6 atoms, 12 bands): from 6 s (45 irreducible k-points) to 7 s (220 irreducible k-points) on 4 vCPUs (AMD EPYC), summing to 19 s.", "Together these used 36 vCPU-minutes."]}}